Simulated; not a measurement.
{"formula": "YbOs2", "space_group": "P6_3/mmc", "property": "Mössbauer parameters", "of": {"nucleus": "189Os"}, "method": {"name": "r²SCAN", "program": "dft", "known_error": "These runs use the DFT code's usual PAW data, as the ground state did."}, "notes": ["The parameters are for atoms at rest. Velocities are for the γ ray of 36.2 keV. The coupling is eQVzz, for the ground level's tabulated quadrupole moment Q of +860 mb (Stone, IAEA, INDC(NDS)-0833, 2021). A site's number counts its element's sites in the structure's order.", "The hyperfine field rests on the calculated magnetic order, leaves out its orbital and dipolar parts, which can be as large, and isn't given as a value. It has hardly been tested at this nucleus, and may be several times off.", "The isomer shift is against a source of ¹⁸⁹Ir, from the density at the nucleus by a straight line that is fitted to the measured shifts of 5 sites. So few sites, none of them in an alloy, make the known error itself unsure, and three of them are complex ions, which we calculated in salts of our own choice. We haven't compared this nucleus's calculated couplings with measured ones.", "Spin–orbit coupling is left out, which can move the gradients at and beside Yb and Os. In our tests it moved some heavy elements' by next to nothing, and Bi's in Bi₂Se₃ by over half.", "The gradients are those of the magnetic state, whose order, uneven filling of the orbitals or slight distortion can give a site a gradient or an asymmetry that the structure's symmetry forbids.", "The remaining notes are on the crystal's structure and ground state.", "r²SCAN binds trivalent Yb too weakly, by about 0.6 eV for each Yb atom beyond its usual error, and divalent YbCl₂ by 0.4, in our tests against measurement. It also puts Yb's filled 4f levels too high, which narrows the gap of a compound of divalent Yb or closes it."], "caution": "The crystal's structure or ground state is in some doubt; see the notes after the results.", "values": {"sites": {"Os1": {"isomer_shift_mm_per_s": -1.16, "quadrupole_coupling_mm_per_s": -15.39, "Vzz_1e21_V_per_m2": -21.6, "asymmetry": 0.0, "Vzz_axis": "along c", "contact_hyperfine_field_T": null}, "Os2": {"isomer_shift_mm_per_s": -1.74, "quadrupole_coupling_mm_per_s": -10.06, "Vzz_1e21_V_per_m2": -14.1, "asymmetry": 0.19, "Vzz_axis": "at right angles to c", "contact_hyperfine_field_T": null}}, "mean_isomer_shift_mm_per_s": -1.6}, "structure": {"cell": {"a": 5.257, "c": 8.747}, "sites": [["Yb", "4f", "1/3", "2/3", 0.0661], ["Os", "2a", 0, 0, 0], ["Os", "6h", 0.8277, 0.6554, 0.25]], "relaxed_in": "r²SCAN", "starting_structure": "a calculated one from the Materials Project"}, "ground_state": {"method": "r²SCAN", "program": "dft", "energy_above_hull_meV_per_atom": 0, "magnetic_order": "antiferromagnetic", "kind_of_order_is_decided_in_this_method": false}, "notes_on_the_results": {"notes": ["At Os1 the calculation gives a contact hyperfine field of size 2.1 T.", "At Os2 the calculation gives a contact hyperfine field of size 1.2 T.", "By Löwdin's projections in the DFT code, Os1's d orbitals hold 6.92 electrons, and dxy + dx²−y² − (dxz + dyz)/2 − dz² is +0.22, with z along the axis of Vzz; Os2's d orbitals hold 6.89 electrons, and dxy + dx²−y² − (dxz + dyz)/2 − dz² is +0.24, with z along the axis of Vzz. These counts move charge from anions to cations, so they compare only between sites with like neighbours, and to about 0.03 electron. A positive imbalance makes Vzz more positive, but uneven p orbitals, which aren't counted, often outweigh it.", "The remaining notes are on the crystal's structure and ground state.", "The magnetic order is undecided, since the lowest states are too close to rank with confidence. DFT often gives a metal weak moments that the real one lacks, so this one's may not be real.", "Spin–orbit coupling takes the ground state's density of states at the Fermi level from 1.44 to 2.04 per eV per atom. So large a change may come from a sharp peak, and is then unreliable.", "Spin–orbit coupling takes the ground state's largest spin moment from 0.38 to 0.07 μB."]}, "run_times": {"this_property": ["r²SCAN single point with electric field gradients (24 atoms, 450 k-points, spin-polarised): 2.7 min on 16 vCPUs (AMD EPYC).", "r²SCAN single point with electric field gradients on a coarser k-mesh as a check (24 atoms, 224 k-points, spin-polarised): 1.7 min on 16 vCPUs (Intel Xeon).", "r²SCAN single point (24 atoms, 300 k-points, spin-polarised): 8.6 min on 32 vCPUs (AMD EPYC).", "Together these used 5.7 vCPU-hours."]}}